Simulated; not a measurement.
{"formula": "ZnFeTi(PO4)3", "space_group": "R3c", "property": "orbital make-up of the electronic states", "method": {"name": "r²SCAN+U (U = 2.5 eV on Fe and 1.4 eV on Ti), with Löwdin's projections of the states", "program": "our DFT code", "known_error": "In our tests on eleven compounds of Cr to Ni, VASP's U, which acts on other orbitals than our DFT code's, gave the d states 1 to 9 points more of the valence edge, in one made the lowest empty state another band's, and moved the d states' centre up by up to 0.4 eV and the anion's p down by up to 0.6 in the five where those were compared, while another choice of orbitals often changes a share by 10 to 60% of itself."}, "notes": ["Our DFT code projects the states on free atoms' orbitals, made orthogonal by Löwdin's method, and our own script averages over energy, so counts and shares are approximate.", "A shell's centre is the mean energy of the middle 80% of its filled states, over all its element's atoms, and its marks are the means around their 10% and 90% points. Its count includes its share of the bonds, so a formally empty shell has one too.", "What a shell has below the lowest energy that is counted, as in the 2s bands of N, O and F, is left out, so its count can be short.", "In our tests against measurement (in arXiv:1505.05245 and arXiv:2007.11150), r²SCAN put the d states of Zn and Cd 1.6 to 3.2 eV too high.", "Energies are from the valence-band top, and states are counted down to −12 eV, or −17 for Zn 3d. A shell may have gaps between its marks, so its centre is a mean and needn't be a level. Weight in a distant band can pull a mark far out, and the centre too.", "The U lowers the filled states of the shell that it acts on and raises the empty ones, so these figures depend on its size.", "The shares of the highest filled and the lowest empty state are means over any states that are degenerate with them. Those within 0.3 eV can differ, since a flatter band nearby can outweigh that state.", "The rest of the states lies in shells that aren't named, such as most elements' outer s, or in no orbital, as between the atoms. Most metals' empty p shells aren't projected on, so their neighbours' counts and shares take in part of that weight.", "The remaining notes are on the crystal's structure and ground state.", "In our tests on oxides, the gap in r²SCAN with a U missed measured ones by 0.5 eV on average, and was about as often too wide as too narrow.", "r²SCAN+U can choose the wrong magnetic order, or give one to a crystal that really has none."], "values": {"filled_shells": {"Zn 3d": {"electrons_per_atom": 10.0, "centre_eV": -4.43, "lower_mark_eV": -5.7, "upper_mark_eV": -2.8}, "Fe 3d": {"electrons_per_atom": 5.6, "centre_eV": -5.49, "lower_mark_eV": -7.6, "upper_mark_eV": -1.6}, "Ti 3d": {"electrons_per_atom": 1.9, "centre_eV": -4.08, "lower_mark_eV": -7.4, "upper_mark_eV": -1.3}, "P 3p": {"electrons_per_atom": 1.0, "centre_eV": -5.25, "lower_mark_eV": -6.9, "upper_mark_eV": -2.4}, "O 2p": {"electrons_per_atom": 5.1, "centre_eV": -3.03, "lower_mark_eV": -6.9, "upper_mark_eV": -0.6}}, "shares_within_0.3_eV_of_the_valence_band_top_percent": {"O 2p": 92, "Fe 3d": 5, "Zn 3d": 1, "the rest": 2}, "shares_within_0.3_eV_of_the_conduction_band_bottom_percent": {"Fe 3d": 53, "Ti 3d": 35, "O 2p": 8, "P 3p": 1, "the rest": 3}, "shares_of_the_highest_filled_state_percent": {"O 2p": 99, "the rest": 1}, "shares_of_the_lowest_empty_state_percent": {"Fe 3d": 57, "Ti 3d": 34, "O 2p": 5, "P 3p": 1, "the rest": 4}}, "structure": {"cell": {"a": 8.553, "c": 20.529}, "sites": [["Zn", "6a", 0, 0, -0.0002], ["Fe", "6a", 0, 0, 0.1417], ["Ti", "6a", 0, 0, 0.3533], ["P", "18b", 0.0386, 0.3708, 0.4131], ["O", "18b", 0.0029, 0.1912, 0.8076], ["O", "18b", 0.0179, 0.1811, 0.4222], ["O", "18b", 0.1437, 0.4635, 0.3527], ["O", "18b", 0.1664, 0.4828, 0.7396]], "relaxed_in": "r²SCAN+U (U = 2.5 eV on Fe and 1.4 eV on Ti)", "starting_structure": "a calculated one from the Materials Project"}, "ground_state": {"method": "r²SCAN+U", "program": "our DFT code", "energy_above_hull_meV_per_atom": 9, "magnetic_order": "antiferromagnetic"}, "run_times": {"this_property": ["Our DFT code, r²SCAN+U single point with density of states (36 atoms, 4×4×4 k-mesh, 8×8×8 k-mesh for the density of states, spin-polarised): 3.7 min on 16 vCPUs (AMD EPYC)."]}}